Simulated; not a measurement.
{"formula": "Ga7AlAs8", "space_group": "F-43m", "property": "a dopant's or impurity's charge states, levels and formation energy", "of": {"defect": "La on Al's site"}, "series": ["Guests on Al's site in Ga7AlAs8 (F-43m)", "La on Al's site in different crystals"], "results": {"r²SCAN": {"method": {"name": "r²SCAN supercell at one k-point, searched from several starting structures in PBEsol, corrected for its size, and set against HSE06's band edges, with the energies of the states that are stable or nearly so from a larger supercell of 128 atoms at four k-points", "program": "VASP 6.6.1 for the supercells and the alignment of the band edges, and our DFT code for the host's permittivities, gap in HSE06 and competing phases, with our own scripts for the search, the relaxations and the size correction", "known_error": "As it's run here, against 16 measured levels of s and p elements on a site (12 in Si or Ge), this method was 0.09 eV off on average, or 7% of the gap (34% at worst), where guessing mid-gap is 31% off. That passed our mark. It gave no value for 2 more. The tests of the method as it's run here weren't blind: the calculation, and our rules for which values count, were refined after results on those cases had been seen, though nothing was fitted to them. Formation energies were checked only for 8 interstitial 3d metals in Si, and were 0.43 eV (16%) from measured ones on average, and mostly too low.", "formation_energies": "They are VASP's, all raised by 0.01 eV, which is our DFT code's difference from it on single points at a charge of 0, each with its own elements. That is because VASP's PAW files here are lighter."}, "values": {"host_band_gap_in_HSE06_eV": 1.48, "stable_charges": [0], "transition_levels": [], "formation_energy_with_fermi_level_at_valence_band_top_eV": {"+2": 3.33, "+1": 3.04, "0": 2.97}, "formation_energy_with_fermi_level_in_mid_gap_eV": 2.97, "growth_for_these_energies": {"favours_the_defect": "most", "chemical_potentials_from_elements_at_0_K_eV": {"La": -2.77, "Al": -0.37}, "in_equilibrium_with": ["solid AlAs from the Materials Project", "solid LaAs from the Materials Project"]}}, "bader_charges": {"method": "Bader's partition of r²SCAN's density in our DFT code, on VASP's structures and spins, in units of e. They are usually much smaller than formal charges.", "by_the_cell's_charge": {"0": {"guest": 1.57, "atom_that_it_replaces": 2.1, "nearest_neighbours": [{"element": "Ga", "count": 3, "mean_charge": 0.69, "in_the_perfect_crystal": 0.77}, {"element": "As", "count": 4, "mean_charge": -0.91, "in_the_perfect_crystal": -1.11}]}}}, "second_code": {"method": "Our DFT code repeated the stable states in r²SCAN as single points on VASP's structures and spins, with its own PAW files and its own energies of the elements. It then searched each for a lower electronic state, with the spin free and the atoms held. The structures, the band edges, any change in a larger supercell and any hydrogen-like estimate are taken from the first calculation, so those aren't checked.", "formation_energy_from_the_elements_in_mid_gap": {"VASP_eV": 0.56, "dft_eV": 0.57, "difference_as_percent": 1.8}, "search_by_charge": {"0": "It found no state more than 0.05 eV lower."}}}, "HSE06": {"method": {"name": "HSE06 supercell at one k-point, with the atoms relaxed from where r²SCAN left them after a search in PBEsol, and corrected for its size, with r²SCAN's changes of energy in a larger supercell of 128 atoms at four k-points", "program": "Our DFT code, after the semilocal runs in VASP 6.6.1, with our own scripts for the search, the relaxations and the size correction", "known_error": "As it's run here, against 18 measured levels of s and p elements on a site (13 in Si or Ge), this method was 0.08 eV off on average, or 9% of the gap (36% at worst), and mostly too high, where guessing mid-gap is 32% off. That passed our mark. The tests of the method as it's run here weren't blind: the calculation, and our rules for which values count, were refined after results on those cases had been seen, though nothing was fitted to them."}, "values": {"host_band_gap_eV": 1.48, "stable_charges": [0], "further_charges_may_be_stable": true, "transition_levels": []}}, "DD-RSH-CAM": {"method": {"name": "DD-RSH-CAM supercell at one k-point, with the atoms relaxed from where r²SCAN left them after a search in PBEsol, and corrected for its size, with r²SCAN's changes of energy in a larger supercell of 128 atoms at four k-points", "program": "Our DFT code, after the semilocal runs in VASP 6.6.1, with our own scripts for the search, the relaxations and the size correction", "known_error": "As it's run here, against 16 measured levels of s and p elements on a site (13 in Si or Ge), this method was 0.10 eV off on average, or 10% of the gap (42% at worst), and mostly too high, where guessing mid-gap is 31% off. That passed our mark. It gave no value for 2 more. The tests of the method as it's run here weren't blind: the calculation, and our rules for which values count, were refined after results on those cases had been seen, though nothing was fitted to them."}, "values": {"host_band_gap_eV": 1.71, "stable_charges": [0], "further_charges_may_be_stable": true, "transition_levels": []}}}, "agreement": "The functionals r²SCAN, HSE06 and DD-RSH-CAM agree that this defect stays neutral, with no donor or acceptor level. Further charges may be stable in HSE06 and DD-RSH-CAM. These results aren't independent: the hybrids start from r²SCAN's structures and spins, or from each other's, and try no other charge, and r²SCAN takes HSE06's band edges.", "formation_energy_from_the_elements_in_mid_gap": {"about": "The guest comes from its element at 0 K, and any atom that it replaces returns to its own, so no compound limits their chemical potentials. The Fermi level is in the middle of HSE06's gap, and each method has its own lowest charge there. The elements have r²SCAN's structures and magnetic orders in each method, but for weak moments and moves worth under 0.05 eV, and any change that r²SCAN found in a larger supercell is added in each. Unless it's noted otherwise, the r²SCAN and rev-vdW-DF2 values are VASP's, shifted by our DFT code's difference from it on single points in r²SCAN. The HSE06 value comes from the same code and supercells as its levels, with no dispersion forces. The rev-vdW-DF2 value comes from single points in VASP on r²SCAN's structures and spins, at each charge within 0.5 eV of the lowest in r²SCAN. HSE06's and rev-vdW-DF2's formation energies haven't been checked against measurements. HSE06's value rests on elemental La, and a hybrid is poorly suited to a metal with partly filled d bands.", "r²SCAN": {"program": "VASP, shifted towards our DFT code", "charge": 0, "energy_eV": 0.57}, "HSE06": {"program": "our DFT code", "charge": 0, "energy_eV": 0.67, "by_charge_with_fermi_level_at_valence_band_top_eV": {"0": 0.67}}, "rev-vdW-DF2": {"program": "VASP, shifted towards our DFT code", "charge": 0, "energy_eV": 0.72}, "agreement": {"on_the_sign": "they agree", "spread_eV": 0.15, "spread_as_percent_of_the_mean_size": 23}}, "explaining_quantities": {"about": "These are for the first supercell, and the charges that came out stable, except those whose energy is only an estimate. Each functional relaxes from the last one's structure, and stops once it's predicted to gain under 8 meV more (16 in r²SCAN, after its first step), so distances may be a few hundredths of an Å off its own minimum, or still the last one's. One k-point can split bonds that should be equal, by as much as 6% for a soft centre in a narrow gap, and so a splitting of that size doesn't show a real distortion. A guest's move off its site may be false too. Orbitals are Kohn–Sham ones at the supercell's one k-point, which misses the band edges, and count from that functional's own valence-band top with no correction for the cell's charge, so they aren't transition levels. The nearest atoms needn't all be bonded.", "host_band_edges_on_r²SCAN's_structure_with_the_mean_potentials_aligned": {"r²SCAN": {"valence_band_top_eV": 0.0, "conduction_band_bottom_eV": 1.06}, "HSE06": {"valence_band_top_eV": -0.17, "conduction_band_bottom_eV": 1.31}}, "host_static_permittivity_in_r²SCAN_principal_values": [13.1, 13.1, 13.1], "r²SCAN": {"moments_and_shares": "within VASP's atomic spheres", "nearest_atoms_of_the_replaced_atom_Å": {"As": [2.45, 2.45, 2.45, 2.45]}, "by_charge": {"0": {"nearest_atoms_Å": {"As": [2.76, 2.76, 2.76, 3.21], "Ga": [3.3, 3.3, 3.3]}, "guest_off_its_site_Å": 1.12, "largest_move_of_a_host_atom_Å": 0.43, "the_cell's_moment_μB": 0, "highest_filled_orbital": {"eV": -0.12, "percent_on_the_guest": 8}, "lowest_empty_orbital": {"eV": 1.53, "percent_on_the_guest": 1}}}}, "HSE06": {"moments_and_shares": "Hirshfeld's and Voronoi's, in our DFT code", "nearest_atoms_of_the_replaced_atom_Å": {"As": [2.45, 2.45, 2.45, 2.45]}, "by_charge": {"+1": {"is_settled": false, "nearest_atoms_Å": {"As": [2.79, 2.79, 2.82, 3.1], "Ga": [3.32, 3.41, 3.42]}, "guest_off_its_site_Å": 1.02, "largest_move_of_a_host_atom_Å": 0.71, "the_cell's_moment_μB": 1, "moment_on_the_guest_μB": 0.13, "highest_filled_orbital": {"eV": -0.21, "percent_on_the_guest": 4}, "lowest_empty_orbital": {"eV": 0.28, "percent_on_the_guest": 11}}, "0": {"nearest_atoms_Å": {"As": [2.76, 2.76, 2.76, 3.18], "Ga": [3.32, 3.32, 3.32]}, "guest_off_its_site_Å": 1.1, "largest_move_of_a_host_atom_Å": 0.43, "the_cell's_moment_μB": 0, "highest_filled_orbital": {"eV": -0.15, "percent_on_the_guest": 5}, "lowest_empty_orbital": {"eV": 1.95, "percent_on_the_guest": 1}}}}, "DD-RSH-CAM": {"moments_and_shares": "Hirshfeld's and Voronoi's, in our DFT code", "nearest_atoms_of_the_replaced_atom_Å": {"As": [2.44, 2.44, 2.44, 2.44]}, "by_charge": {"+1": {"is_settled": false, "nearest_atoms_Å": {"As": [2.79, 2.79, 2.82, 3.1], "Ga": [3.31, 3.38, 3.39]}, "guest_off_its_site_Å": 1.06, "largest_move_of_a_host_atom_Å": 0.69, "the_cell's_moment_μB": 1, "moment_on_the_guest_μB": 0.12, "highest_filled_orbital": {"eV": -0.19, "percent_on_the_guest": 4}, "lowest_empty_orbital": {"eV": 0.35, "percent_on_the_guest": 10}}, "0": {"nearest_atoms_Å": {"As": [2.78, 2.78, 2.78, 3.15], "Ga": [3.32, 3.32, 3.32]}, "guest_off_its_site_Å": 1.11, "largest_move_of_a_host_atom_Å": 0.46, "the_cell's_moment_μB": 0, "highest_filled_orbital": {"eV": -0.13, "percent_on_the_guest": 6}, "lowest_empty_orbital": {"eV": 2.06, "percent_on_the_guest": 1}}}}}, "structure": {"host": {"relaxed_in": "r²SCAN", "relaxed_by": "our DFT code", "cell": {"a": 11.34}, "sites": [["Ga", "4a", 0, 0, 0], ["Ga", "24g", 0.0002, 0.25, 0.25], ["Al", "4b", 0.5, 0.5, 0.5], ["As", "16e", 0.3751, 0.3751, 0.3751], ["As", "16e", 0.875, 0.875, 0.875]], "starting_structure": "an ordered model of a disordered alloy, made by putting other elements into a structure from the Materials Project or the Crystallography Open Database and relaxing it with the learned potential PET-OMat"}, "defect_in_r²SCAN": {"supercell_vectors_Å": [[0.0, 11.34, 0.0], [-11.34, 0.0, 0.0], [0.0, 0.0, 11.34]], "the_16_nearest_atoms_from_the_guest_by_charge_Å": {"0": [["As", -0.94, 2.42, 0.94], ["As", 2.42, -0.94, 0.94], ["As", -0.94, -0.94, -2.42], ["As", 1.85, 1.85, -1.86], ["Ga", -2.26, 0.81, 2.26], ["Ga", 0.81, -2.26, 2.26], ["Ga", -2.26, -2.26, -0.81], ["As", -0.73, -0.73, 3.54], ["As", -3.54, -0.73, 0.73], ["As", -0.73, -3.54, 0.73], ["Ga", 3.61, 0.68, 2.26], ["Ga", -2.26, 0.68, -3.61], ["Ga", 0.68, -2.26, -3.61], ["Ga", 0.68, 3.61, 2.26], ["Ga", 3.61, -2.26, -0.68], ["Ga", -2.26, 3.61, -0.68]]}}}, "notes": {"on all the methods": ["Charges from +2 to −2 were calculated, in a supercell of 64 atoms whose images lie 11.3 Å apart. There, at one mean-value k-point, away from Γ, VASP relaxed 47 defect structures with PBEsol, and then, with r²SCAN, the best at each charge that the defect held. A relaxation stops, often at its first step in the second functional, once it is predicted to gain under 4 meV more in the first or 8 meV in the second (16 after its first step), and that gain is counted. One that runs out of steps may have up to 50 meV left. The size correction (after Kumagai and Oba) uses a static permittivity of 13.1. Of the structures in PBEsol, 28 began from random distortions, at charges of +2, +1 and 0. Where PBEsol left other forms near the best there, the lowest few were relaxed in r²SCAN too. Last, four in PBEsol began from the best structure of a nearby charge. That stage found no clearly lower state that is counted. Since the first supercell's size can decide between close structures, one more of them, at a charge of +1, was relaxed in r²SCAN in a larger one too. No clearly lower state came of that.", "An electron that might trap itself beside it wasn't sought.", "Only the nearest neighbours are listed, so longer bonds may be left out.", "Every value leaves out spin–orbit coupling, which in r²SCAN narrows the host's gap by 0.10 eV (10%).", "The host was relaxed with its symmetry kept. On a coarser k-mesh that both codes took, VASP's gap with the supercell's PAW files differs from our DFT code's in HSE06 by −0.015 eV (−1.0%), and in DD-RSH-CAM by −0.066 eV (−3.8%). The conduction-band bottom is set by our DFT code's gap, so depths below it from VASP's cells would change by as much against VASP's own.", "DD-RSH-CAM's share of exact exchange comes from the electronic permittivity in r²SCAN, and wasn't made self-consistent. Fitted to the screening in the random-phase approximation on r²SCAN's bands, its inverse range is 1.20 Å⁻¹.", "The search can still miss a lower structure. In 91 settled defects of a random sample, twelve further random starting structures at each charge that they held lowered the least energy at some Fermi level by over 0.1 eV in 11, in r²SCAN's first supercell. The median of those falls was 0.4 eV (17% of the gap), and the largest 1.9 eV. Counting unstable charges too, 27 of 424 states fell by over 0.1 eV. This record's values include no such further random structures.", "To scale any error here, 0.1 eV is 6.7% of this crystal's gap in HSE06. The tests and other runs of ours that the methods' notes cite mostly used earlier builds of the programs."], "on r²SCAN": ["Aligned by the mean electrostatic potential, HSE06's valence-band top lies 0.17 eV below r²SCAN's, and its conduction-band bottom 0.25 eV above r²SCAN's, whose gap is 1.06 eV with the supercell's settings. Unless it is said below, a deep level stays put while those edges move, so its depth changes by that edge's shift.", "With r²SCAN, VASP also relaxed the states that are stable or nearly so in a larger supercell, of 128 atoms whose images lie 16.0 Å apart, and corrected them likewise. That changed their energies by +0.13 eV at +1 and +0.19 eV at 0. In that cell they and the perfect crystal were last relaxed with four k-points in place of one, which by itself changed their energies by up to 0.05 eV, except that a state with a trapped or a widely spread carrier kept one, and takes that change from a state without it. The results include those changes, while the structures are the first cell's. Any other charge takes the change of the nearest one that was repeated. Counting from the valence-band top, the first cell alone gave no level in the gap. A still larger cell might move the formation energy by up to as much again, either way.", "The defect is neutral at every Fermi level, with no level in the gap. No positive state was found to be stable in the gap (though the crossing (+1/0) lies only 0.07 eV inside the valence band).", "At a charge of 0, it has 4 As at 2.76 to 3.21 Å and 3 Ga at 3.30 Å, where Al had 4 As at 2.45 Å, and lies 1.1 Å off the site.", "At a charge of +2 it or the atoms near it can rearrange, but the best such structure that was found misses being stable by 0.36 eV where it comes nearest: it has 4 As at 2.80 to 2.99 Å, where Al had 4 As at 2.45 Å, and lies 1.0 Å off the site, and 2 As atoms have moved 0.7 to 0.8 Å away from the defect's site.", "These energies put the crystal 2 meV per atom above its competing phases of other formulas, which is within the functional's error, so it is taken as level with them, which narrows the chemical potentials' range or fixes them.", "Where La has a partly filled d or f shell, its levels are less sure, since r²SCAN misplaces such a shell.", "The supercell's shape and volume were held, and the strain around this La reaches its images, so the formation energies may be too high or too low.", "At a charge of +1, where it isn't stable, the last carriers may be the band's own, which only so small a cell holds near the defect.", "The chemical potentials rest on energies at 0 K in r²SCAN, by our DFT code, of the elements, the host and any competing phases, each relaxed within its symmetry and searched for lower magnetic states in small cells. Those phases were picked from lists of known and predicted crystals by earlier calculations and learned potentials' estimates, so one may have been missed. Unmeasured cells that seem to be only the host with a little of the guest weren't counted.", "The formation energy depends only on the difference between the two chemical potentials, and other pairs may give the same."], "on HSE06": ["Our DFT code then relaxed the perfect cell and three of the defect's structures in HSE06, on the same lattice. The perfect cell's atoms hardly moved. The valence-band top and the gap of 1.48 eV are HSE06's by our DFT code for the crystal's own cell, whose atoms were relaxed likewise, but on a k-mesh and with its symmetry kept. That hardly changed the gap.", "A carrier is widely spread in the hybrid. In so small a cell such a hole's exchange with itself and the size correction tend to make its level too deep, and it may really be shallow. The levels beside a charge of +1 aren't settled.", "A charge of +1 isn't counted, since its last carriers are probably the band's own, which only so small a cell holds near the defect.", "At each structure's end our DFT code searched for a lower electronic state, with the net spin free. The atoms were held in that search, so it can miss a state that is lower only once they have moved. For the states that count it found none more than 0.03 eV lower.", "With r²SCAN, VASP also relaxed the states that are stable or nearly so in a larger supercell, of 128 atoms whose images lie 16.0 Å apart, and corrected them likewise. That changed their energies by +0.13 eV at +1 and +0.19 eV at 0. In that cell they and the perfect crystal were last relaxed with four k-points in place of one, which by itself changed their energies by up to 0.05 eV, except that a state with a trapped or a widely spread carrier kept one, and takes that change from a state without it. HSE06 wasn't run in that cell, and its energies at those charges are given the same changes. Any other charge takes the change of the nearest one that was repeated.", "As the Fermi level rises through the gap, the defect's charge seems to go from +1 to 0. (+1/0) isn't settled, and came out 0.00 eV above the valence-band top and 1.48 eV below the conduction-band bottom. No negative state was found to be stable in the gap.", "Counting from the valence-band top, the study from r²SCAN's energies, in the same gap, has no level in the gap.", "At a charge of 0, it has 4 As at 2.76 to 3.18 Å and 3 Ga at 3.32 Å, where Al had 4 As at 2.45 Å, and lies 1.1 Å off the site. At a charge of +1, with one unpaired electron and 42% of the atoms' spin on one As and one La, it has 4 As at 2.79 to 3.10 Å and 1 Ga at 3.32 Å, where Al had 4 As at 2.45 Å, and lies 1.0 Å off the site, and one As atom has moved 0.7 Å away from the defect's site.", "At a charge of +2 it can rearrange, but the best such structure that was found misses being stable by 0.16 eV where it comes nearest: it has 4 As at 2.80 to 2.99 Å, where Al had 4 As at 2.45 Å, and lies 1.0 Å off the site, and 2 As atoms have moved 0.7 to 0.8 Å away from the defect's site.", "The defect's own relaxation in HSE06 gained 0.01 eV at +2, 0.04 eV at +1 and 0.01 eV at 0. At a charge of +1 a carrier has a wide orbital, which in so small a cell gains up to 0.09 eV too much by exchange with itself, so it may be bound that much less.", "Where La has a partly filled d or f shell, its levels are less sure, since its starting structures and spins come from semilocal functionals, and a hybrid too can misplace such a shell."], "on DD-RSH-CAM": ["Our DFT code then relaxed the perfect cell and three of the defect's structures in DD-RSH-CAM, on the same lattice. The perfect cell's atoms moved by up to 0.01 Å, which gained 0.00 eV, and the defect's structures were given the same moves beforehand. The valence-band top and the gap of 1.71 eV are DD-RSH-CAM's by our DFT code for the crystal's own cell, whose atoms were relaxed likewise, but on a k-mesh and with its symmetry kept. That hardly changed the gap. DD-RSH-CAM's share of exact exchange falls from 100% at short range to 9% at long range, which is the inverse of the crystal's electronic permittivity, and is half way between at 0.4 Å.", "A carrier is widely spread in the hybrid. In so small a cell such a hole's exchange with itself and the size correction tend to make its level too deep, and it may really be shallow. The levels beside a charge of +1 aren't settled.", "A charge of +1 isn't counted, since its last carriers are probably the band's own, which only so small a cell holds near the defect.", "At each structure's end our DFT code searched for a lower electronic state, with the net spin free. The atoms were held in that search, so it can miss a state that is lower only once they have moved. For the states that count it found none more than 0.03 eV lower.", "With r²SCAN, VASP also relaxed the states that are stable or nearly so in a larger supercell, of 128 atoms whose images lie 16.0 Å apart, and corrected them likewise. That changed their energies by +0.13 eV at +1 and +0.19 eV at 0. In that cell they and the perfect crystal were last relaxed with four k-points in place of one, which by itself changed their energies by up to 0.05 eV, except that a state with a trapped or a widely spread carrier kept one, and takes that change from a state without it. DD-RSH-CAM wasn't run in that cell, and its energies at those charges are given the same changes. Any other charge takes the change of the nearest one that was repeated.", "As the Fermi level rises through the gap, the defect's charge seems to go from +1 to 0. (+1/0) isn't settled, and came out 0.07 eV above the valence-band top and 1.64 eV below the conduction-band bottom. No negative state was found to be stable in the gap.", "Counting from the valence-band top, the study from r²SCAN's energies, in HSE06's gap of 1.5 eV, has no level in the gap.", "At a charge of 0, it has 4 As at 2.78 to 3.15 Å and 3 Ga at 3.32 Å, where Al had 4 As at 2.44 Å, and lies 1.1 Å off the site. At a charge of +1, with one unpaired electron and 38% of the atoms' spin on one As and one La, it has 4 As at 2.79 to 3.10 Å and 3 Ga at 3.31 to 3.39 Å, where Al had 4 As at 2.44 Å, and lies 1.1 Å off the site.", "At a charge of +2 it can rearrange, but the best such structure that was found misses being stable by 0.08 eV where it comes nearest: it has 4 As at 2.82 to 2.99 Å, where Al had 4 As at 2.44 Å, and lies 1.0 Å off the site, and 2 As atoms have moved 0.8 Å away from the defect's site.", "The defect's own relaxation in DD-RSH-CAM gained 0.02 eV at +2, 0.04 eV at +1 and 0.02 eV at 0. At a charge of +1 a carrier has a wide orbital, which in so small a cell gains up to 0.15 eV too much by exchange with itself, so it may be bound that much less.", "Where La has a partly filled d or f shell, its levels are less sure, since its starting structures and spins come from semilocal functionals, and a hybrid too can misplace such a shell."]}, "run_times": ["HSE06 single point, with a search for lower states, in our DFT code (64 atoms): 180 s on 8 vCPUs (AMD EPYC).", "HSE06 relaxation, with a search for lower states, in our DFT code, 4 runs (64 atoms): 117 to 1,719 s each on 8 vCPUs (AMD EPYC, Intel Xeon).", "HSE06 band edges of the host in our DFT code, 2 runs (16 atoms): 17 to 40 s each on 16 vCPUs (AMD EPYC, Intel Xeon).", "HSE06 relaxation of the host's own cell in our DFT code (16 atoms): 37 s on 16 vCPUs (Intel Xeon).", "DD-RSH-CAM single point, with a search for lower states, in our DFT code (64 atoms): 259 s on 8 vCPUs (AMD EPYC).", "DD-RSH-CAM relaxation, with a search for lower states, in our DFT code, 4 runs (64 atoms): 169 to 818 s each on 8 vCPUs (AMD EPYC, Intel Xeon).", "DD-RSH-CAM band edges of the host in our DFT code (16 atoms): 20 s on 16 vCPUs (AMD EPYC).", "DD-RSH-CAM relaxation of the host's own cell in our DFT code (16 atoms): 61 s on 8 vCPUs (AMD EPYC).", "DD-RSH-CAM band edges of the host in our DFT code (16 atoms): 48 s on 8 vCPUs (AMD EPYC).", "HSE06 single point of a reference in our DFT code, 2 runs (1 to 4 atoms): 11 to 62 s each on 8 vCPUs (AMD EPYC).", "r²SCAN single point, with a search for lower states, in our DFT code, 2 runs (64 atoms): 52 s each on 8 vCPUs (AMD EPYC).", "r²SCAN single point of a reference in our DFT code, 2 runs (1 to 4 atoms): 2 to 6 s each on 8 vCPUs (AMD EPYC)."]}